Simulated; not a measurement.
{"material": "amorphous SiO₂/largely crystalline HfO₂ with an oxide layer of Li, at 3.6×10¹⁴ cations/cm²", "family": "thinner and thicker dipole layers between amorphous silica and largely crystalline hafnia", "design": {"dopant": "Li", "codopant": null, "share": 50, "cations": 4}, "added_cations_1e14_per_cm2": {"Li": 3.63}, "method": "Learned potentials made this structure. NEP89 quenched the two films, and PET-MAD relaxed them, and then, with every mass set to 25 u, melted the middle of the stack at 5000 K, held it at 3200 K for 4.5 ps, cooled it to 1400 K in 9 ps and then to 100 K, and relaxed it. r²SCAN at 500 eV (PAW, Γ point, dipole correction) then relaxed it for up to 12 steps, towards 0.12 eV/Å. Atoms tagged 0 stayed where the potentials put them, and those tagged 2 moved as one body. The undoped stacks' and crystalline oxides' values were calculated beforehand in the DFT code, with the same PAW files. A threshold shift is the vacuum step of a blank, which is the same stack with a layer of HfO₂, less this stack's. The blank's layer has as many cations as this one. What HSE06 adds to the blank is taken from a blank with eight. No cell was tested for whether bonds still join the silica to the hafnia.", "check_against_measurements": "At this dose the method failed its check. With La, Al and Y, mean shifts from the blank were 0.165 V off, where predicting no shift gives 0.166, though the three came out in the measured order. From the stack with no layer, which wasn't the check's zero, they were 0.05 V off. The measured values were interpolated or scaled from other doses, and the other elements and quantities are unchecked at this one. No measured shift was compared for Li.", "limits": "There is no silicon channel, gate metal or fixed charge, and the layer was put at the interface by hand. The potentials have no explicit long-range electrostatics. PET-MAD's energies favour large dipoles more than r²SCAN's do, so it probably exaggerates differences between layers. The slab's free faces can set its gap. The melt's height is fixed by an assumed volume for each oxide, which the added thickness mostly repeats.", "note": "This is one small glass. Its step scatters from glass to glass by 0.6 to 1.2 V, depending on the layer, so only the mean of many is a prediction. A state's shares are as the DFT code divides it among the atoms, and another division would give other shares.", "zero_of_the_shifts": "The blank only adds HfO₂ to HfO₂, which should shift nothing, yet its vacuum step lies 0.21 ± 0.05 V from that of the stack with no layer, for an unknown cause. So the zero of these shifts is unsure by about that much, and those from the blank were mostly more negative than the measured ones.", "threshold_shift_of_all_cells_V": {"mean": -0.721, "standard_error": 0.085, "cells": 127, "mean_from_the_stack_with_no_layer": -0.509}, "r2SCAN": {"vacuum_step_hafnia_less_silica_eV": -2.159, "slab_gap_eV": 3.505, "highest_filled_state_shares": {"Si": 0.04, "O": 0.95, "Hf": 0.02, "Li": 0.0}, "lowest_empty_state_shares": {"Si": 0.0, "O": 0.4, "Hf": 0.6, "Li": 0.0}, "threshold_shift_V": 0.978, "largest_force_left_eV_per_angstrom": 0.103, "dopants": {"Li": {"effective_coordination_number": 2.89, "oxygen_bond_angstrom": 1.946, "share_of_its_oxygens_on_Si": 0.7, "share_of_its_oxygens_on_Hf": 0.5}}, "Si_O_Si_bridges": 42, "oxygens_on_one_Si": 12, "O_O_bonds": 0}, "structure_from_the_learned_potentials": {"cell_angstrom": [10.5, 10.5, 27.0], "elements": "Si Si O O O Si O Si Si O O Si O O Si O O O O O O Si O O Si Si Si Si O O O Si O O O O Si O Si O O O O O Si O O O Si O O Si O Si O O Si O O O Si O Si O O O O O Si O Si O O O O Hf O Hf O Hf O O Hf O Hf Hf O O Hf O O O Hf O Hf O Hf O O O Hf O Hf O Hf Hf O Hf O O O O O O O O O O O O Hf O O O O Hf Hf O O Hf O O O Hf Hf Hf O Hf O O Hf O O O O Li Li Li O Li", "tags": "011011000100011110110110101111011001110111111100100100111010000011000100212111112222122221121212211111221112212111212121221212121222212221112211111111", "positions_angstrom": [[5.265, 9.789, 6.328], [7.51, 5.813, 9.331], [3.186, 7.291, 14.948], [4.364, 3.748, 6.733], [8.546, 5.286, 10.447], [3.99, 5.316, 11.694], [2.082, 4.79, 7.384], [4.171, 7.804, 8.341], [0.012, 1.104, 7.055], [3.238, 10.065, 12.451], [4.382, 6.175, 8.061], [0.307, 8.926, 6.063], [2.952, 1.602, 7.538], [7.372, 1.184, 12.857], [10.125, 8.478, 11.295], [4.684, 1.716, 12.946], [6.375, 3.498, 13.697], [5.263, 8.869, 7.706], [0.234, 4.505, 11.641], [0.836, 9.56, 11.234], [6.665, 4.502, 8.854], [5.493, 7.745, 10.834], [1.818, 2.943, 9.246], [0.81, 10.486, 6.167], [1.48, 1.567, 14.268], [8.231, 9.89, 6.3], [4.059, 0.363, 13.627], [7.704, 4.4, 14.05], [3.928, 4.974, 13.293], [9.311, 2.67, 10.702], [0.596, 0.721, 8.553], [6.22, 2.233, 12.623], [9.313, 1.732, 17.699], [3.448, 6.298, 5.692], [4.139, 8.991, 5.402], [8.938, 8.882, 12.251], [1.942, 0.13, 11.641], [6.428, 2.707, 11.047], [2.056, 1.378, 8.871], [4.973, 6.566, 11.794], [9.479, 8.268, 9.826], [1.146, 1.206, 12.691], [6.551, 6.986, 9.859], [3.414, 4.978, 15.815], [1.121, 5.774, 12.117], [5.268, 10.21, 14.449], [1.498, 8.148, 5.272], [10.365, 4.466, 8.86], [9.726, 4.15, 10.356], [6.758, 9.815, 5.642], [2.825, 8.132, 7.483], [5.743, 3.49, 9.794], [8.307, 6.558, 8.153], [2.994, 7.885, 5.875], [4.207, 8.157, 9.905], [2.575, 0.716, 10.252], [3.012, 5.766, 14.381], [8.932, 0.849, 6.692], [0.313, 7.102, 11.79], [9.318, 9.075, 5.374], [3.603, 5.219, 6.953], [0.397, 2.699, 6.945], [4.455, 2.186, 7.34], [5.073, 0.924, 6.502], [4.534, 4.27, 10.576], [2.494, 5.731, 11.246], [5.297, 2.321, 8.739], [10.45, 8.149, 7.482], [1.056, 3.74, 8.053], [6.28, 8.737, 11.765], [9.045, 8.014, 8.311], [8.076, 9.159, 7.733], [2.116, 5.655, 21.668], [2.334, 7.014, 17.784], [9.111, 5.655, 21.664], [9.296, 8.362, 16.276], [7.582, 4.701, 15.723], [3.975, 5.852, 17.64], [6.051, 7.524, 14.368], [7.547, 0.513, 17.571], [9.104, 2.845, 21.724], [2.11, 0.404, 21.674], [0.362, 1.696, 21.302], [0.366, 0.443, 19.718], [9.156, 3.084, 16.167], [9.118, 9.534, 20.204], [9.116, 0.406, 21.676], [0.361, 3.169, 19.916], [3.863, 6.944, 21.3], [3.823, 9.358, 16.44], [5.583, 4.559, 18.075], [5.613, 8.094, 21.727], [7.286, 5.641, 17.548], [5.609, 0.404, 21.66], [2.067, 8.338, 16.329], [7.371, 0.437, 19.718], [2.114, 4.282, 20.197], [8.991, 4.422, 17.985], [7.455, 9.567, 16.119], [2.236, 4.518, 18.086], [3.756, 0.519, 17.599], [4.188, 2.193, 16.598], [9.108, 4.28, 20.198], [7.349, 5.691, 19.718], [0.345, 5.69, 17.585], [2.395, 3.231, 16.407], [2.751, 0.587, 14.673], [5.606, 4.284, 20.201], [2.116, 2.847, 21.725], [9.168, 9.724, 18.042], [2.113, 8.097, 21.726], [9.017, 3.432, 14.134], [1.968, 1.723, 17.692], [0.434, 7.041, 16.143], [7.368, 8.415, 19.915], [7.35, 1.891, 16.142], [5.608, 5.652, 21.679], [8.712, 7.795, 14.599], [3.851, 0.435, 19.713], [0.426, 4.142, 16.345], [5.614, 9.526, 20.197], [5.606, 2.845, 21.725], [2.03, 9.728, 18.08], [3.864, 8.411, 19.907], [7.808, 5.64, 13.077], [3.858, 1.695, 21.294], [7.527, 7.613, 13.037], [3.86, 3.159, 19.9], [2.09, 3.039, 14.435], [7.362, 6.944, 21.302], [0.366, 8.415, 19.905], [0.368, 5.692, 19.713], [7.356, 3.165, 19.906], [0.391, 0.498, 17.515], [0.366, 6.948, 21.296], [2.115, 9.533, 20.199], [3.867, 5.688, 19.716], [5.627, 8.676, 15.787], [1.519, 5.725, 13.702], [8.852, 6.917, 17.604], [7.359, 1.698, 21.296], [9.118, 8.094, 21.728], [5.648, 7.011, 17.184], [5.659, 10.268, 18.01], [0.447, 9.568, 16.04], [8.197, 1.295, 11.151], [5.727, 2.841, 15.654], [7.183, 0.432, 14.488], [0.288, 1.56, 15.442], [10.0, 2.815, 12.506]]}, "structure_after_r2SCAN": {"cell_angstrom": [10.5, 10.5, 27.0], "elements": "Si Si O O O Si O Si Si O O Si O O Si O O O O O O Si O O Si Si Si Si O O O Si O O O O Si O Si O O O O O Si O O O Si O O Si O Si O O Si O O O Si O Si O O O O O Si O Si O O O O Hf O Hf O Hf O O Hf O Hf Hf O O Hf O O O Hf O Hf O Hf O O O Hf O Hf O Hf Hf O Hf O O O O O O O O O O O O Hf O O O O Hf Hf O O Hf O O O Hf Hf Hf O Hf O O Hf O O O O Li Li Li O Li", "tags": "011011000100011110110110101111011001110111111100100100111010000011000100212111112222122221121212211111221112212111212121221212121222212221112211111111", "positions_angstrom": [[5.265, 9.789, 6.328], [7.521, 5.799, 9.324], [3.261, 7.12, 14.766], [4.364, 3.748, 6.733], [8.558, 5.263, 10.432], [3.959, 5.268, 11.584], [2.082, 4.79, 7.384], [4.171, 7.804, 8.341], [0.012, 1.104, 7.055], [3.329, 9.893, 12.35], [4.382, 6.175, 8.061], [0.307, 8.926, 6.063], [2.952, 1.602, 7.538], [7.4, 1.064, 12.667], [10.153, 8.379, 11.296], [4.714, 1.568, 12.839], [6.424, 3.295, 13.706], [5.263, 8.869, 7.706], [0.225, 4.373, 11.608], [0.922, 9.384, 11.187], [6.665, 4.502, 8.854], [5.486, 7.722, 10.842], [1.811, 2.935, 9.255], [0.81, 10.486, 6.167], [1.585, 1.39, 14.16], [8.231, 9.89, 6.3], [4.157, 0.194, 13.522], [7.777, 4.198, 13.957], [3.953, 4.794, 13.144], [9.276, 2.608, 10.59], [0.596, 0.721, 8.553], [6.238, 2.118, 12.545], [9.477, 1.542, 17.565], [3.448, 6.298, 5.692], [4.139, 8.991, 5.402], [9.016, 8.771, 12.329], [2.024, -0.03, 11.558], [6.415, 2.738, 11.028], [2.056, 1.378, 8.871], [4.9, 6.542, 11.76], [9.445, 8.249, 9.845], [1.231, 1.039, 12.599], [6.563, 6.947, 9.901], [3.537, 4.814, 15.673], [1.108, 5.645, 12.068], [5.382, 10.079, 14.354], [1.498, 8.148, 5.272], [10.365, 4.466, 8.86], [9.705, 4.099, 10.319], [6.758, 9.815, 5.642], [2.825, 8.132, 7.483], [5.741, 3.494, 9.763], [8.307, 6.558, 8.153], [2.994, 7.885, 5.875], [4.224, 8.172, 9.902], [2.61, 0.644, 10.199], [3.072, 5.586, 14.251], [8.932, 0.849, 6.692], [0.262, 6.958, 11.768], [9.318, 9.075, 5.374], [3.603, 5.219, 6.953], [0.397, 2.699, 6.945], [4.455, 2.186, 7.34], [5.073, 0.924, 6.502], [4.49, 4.264, 10.447], [2.456, 5.674, 11.164], [5.297, 2.321, 8.739], [10.45, 8.149, 7.482], [1.056, 3.74, 8.053], [6.32, 8.659, 11.793], [9.045, 8.014, 8.311], [8.076, 9.159, 7.733], [2.289, 5.458, 21.504], [2.511, 6.827, 17.627], [9.285, 5.458, 21.501], [9.447, 8.132, 16.122], [7.726, 4.52, 15.618], [4.153, 5.684, 17.48], [6.12, 7.374, 14.262], [7.724, 0.326, 17.408], [9.278, 2.649, 21.56], [2.284, 0.208, 21.51], [0.536, 1.5, 21.138], [0.54, 0.246, 19.555], [9.31, 2.906, 16.038], [9.291, 9.337, 20.041], [9.29, 0.209, 21.512], [0.535, 2.972, 19.752], [4.037, 6.748, 21.136], [3.976, 9.139, 16.314], [5.755, 4.382, 17.913], [5.786, 7.898, 21.564], [7.452, 5.489, 17.403], [5.782, 0.208, 21.497], [2.208, 8.152, 16.17], [7.544, 0.241, 19.554], [2.288, 4.086, 20.033], [9.156, 4.232, 17.836], [7.663, 9.417, 15.924], [2.414, 4.318, 17.938], [3.91, 0.318, 17.439], [4.364, 2.005, 16.48], [9.282, 4.083, 20.035], [7.523, 5.494, 19.554], [0.514, 5.492, 17.433], [2.573, 3.035, 16.278], [2.851, 0.402, 14.583], [5.78, 4.088, 20.037], [2.289, 2.65, 21.561], [9.337, 9.522, 17.885], [2.287, 7.9, 21.562], [9.102, 3.246, 14.004], [2.124, 1.517, 17.531], [0.592, 6.842, 16.011], [7.541, 8.218, 19.752], [7.508, 1.715, 16.017], [5.782, 5.456, 21.515], [8.744, 7.391, 14.561], [4.025, 0.239, 19.549], [0.593, 3.944, 16.214], [5.787, 9.33, 20.033], [5.779, 2.648, 21.561], [2.175, 9.532, 17.918], [4.038, 8.215, 19.744], [7.781, 5.417, 12.955], [4.032, 1.499, 21.13], [7.596, 7.405, 12.942], [4.034, 2.962, 19.736], [2.216, 2.849, 14.323], [7.536, 6.748, 21.138], [0.54, 8.218, 19.742], [0.541, 5.496, 19.549], [7.529, 2.968, 19.742], [0.538, 0.298, 17.344], [0.54, 6.752, 21.132], [2.288, 9.336, 20.035], [4.041, 5.492, 19.552], [5.806, 8.55, 15.679], [1.554, 5.533, 13.634], [9.037, 6.738, 17.507], [7.532, 1.502, 21.132], [9.292, 7.898, 21.564], [5.824, 6.848, 17.052], [5.833, 10.051, 17.83], [0.581, 9.369, 15.857], [8.106, 1.262, 10.93], [5.905, 2.671, 15.592], [7.337, 0.281, 14.294], [0.387, 1.373, 15.313], [10.032, 2.624, 12.36]]}, "run_times": ["melt and quench of 2 cells with the learned potential PET-MAD, 64 runs (150 atoms): 2,123 to 4,184 s each on 4 vCPUs (AMD EPYC, Intel Xeon).", "r²SCAN relaxation, 127 runs (150 atoms): 63 to 584 s each on 16 vCPUs (AMD EPYC, Intel Xeon).", "HSE06 single point, 4 runs (150 atoms): 293 to 664 s each on 16 vCPUs (AMD EPYC)."]}